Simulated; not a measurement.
{"formula": "SrPdO2", "space_group": "Cmme", "property": "optical response and colour of a metal", "method": {"name": "r²SCAN", "program": "dft", "known_error": "In our tests on 21 metals, its reflectance near 633 nm missed the measured one by 4 percentage points in the median, but by 19 to 28 in copper, TiN and AuAl₂, and in an earlier test by 38 in VN."}, "notes": ["The spectrum is that of independent particles, without local fields or spin–orbit coupling. The free electrons' damping isn't calculated, but taken as 0.1 eV. The transitions between bands are smeared by 0.1 eV, and their lifetimes, which would smooth peaks and dips, are left out.", "A reflectance is a flat surface's at normal incidence, and the colour is that of its mirror reflection in daylight. They and ε are means over polarisations. The film is free-standing and has that mean ε, and the sunlight is AM1.5G. The sphere is far smaller than the wavelength, and a value for a range is a mean over photon energy. The dip is the lowest clear local minimum from 390 to 750 nm, and its place is only rough.", "The lowest plasmon is taken as the first energy at which ε₁ rises through zero with an ε₂ under 2, or under 5 if that zero is sharp. The strongest peak of energy loss can lie far higher."], "values": {"unscreened_plasma_energy_of_free_electrons_eV": 1.82, "least_unscreened_plasma_energy_over_polarisations_eV": 0.67, "polarisation_of_plasmon_and_onset": "along b", "lowest_plasmon_eV": 1.12, "interband_onset_eV": null, "width_of_clear_window_above_plasmon_eV": 0.0, "reflectance_percent": {"450 nm": 19, "550 nm": 16, "633 nm": 21, "650 nm": 23}, "permittivity_at_633_nm": {"ε1": 2.4, "ε2": 2.8}, "dip_in_reflectance": {"wavelength_nm": 530, "reflectance_percent": 16}, "interband_ε2": {"0.5 eV": 41, "0.75 eV": 7.8, "1 eV": 3.2, "1.25 eV": 3.5, "1.5 eV": 4.4, "2 eV": 2.6, "3 eV": 3.2, "5 eV": 5.3}, "colour_CIELAB": {"L*": 48, "a*": 8, "b*": -3, "C*": 9}, "sunlight_absorbed_by_an_opaque_piece_percent": 73, "daylight_through_a_10_nm_film_percent": 79, "width_of_hyperbolic_range_eV": 0.44, "absorption_of_a_small_sphere_in_water_um2_per_um3": {"400 to 700 nm": 12, "700 to 1350 nm": 11}, "mean_interband_ε2_from_800_to_2500_nm": 8.3}, "structure": {"cell": {"a": 8.045, "b": 8.151, "c": 3.453}, "sites": [["Sr", "4c", 0, 0, 0], ["Pd", "4f", 0.25, 0.25, 0.5], ["O", "4b", 0.25, 0, 0.5], ["O", "4g", 0, 0.25, 0.4468]], "relaxed_in": "r²SCAN", "starting_structure": "a calculated one from the Alexandria database"}, "ground_state": {"method": "r²SCAN", "program": "dft", "energy_above_hull_meV_per_atom": 81, "magnetic_order": "none"}, "notes_on_the_results": {"notes": ["The free electrons' plasma energy is 1.82 eV (2.2 along a, 2.2 along b and 0.7 along c). The plasmon is given for light polarised along b, where the crystal conducts best. That polarisation's ε₁ first rises through zero at 0.31 eV, but with an ε₂ of 30 that is too damped to count as a plasmon. The lowest zero that is sharp, or has little loss, is the plasmon at 1.12 eV. By axis, the lowest plasmons are: none under 8 eV (a zero at 0.27 eV is too damped) along a, 1.12 eV (a zero at 0.31 eV is too damped) along b and none under 8 eV (a zero at 0.28 eV is too damped) along c.", "Up to 8 eV, the mean ε₂ of the transitions between bands has local peaks of 44 at 0.5 eV, 4.5 at 1.6 eV and 6.5 at 4.6 eV. For light polarised along b, the ε₂ of the transitions between bands is already over 1 at 0.3 eV, the lowest energy that is looked at, so no onset is given. It is over 1 at the plasmon, so no clear window, in which it would stay under 1, opens there.", "At 633 nm, by axis, ε is 0.13 + 4.8i along a, 1.5 + 3.2i along b and 5.6 + 0.40i along c. Depending on the polarisation, it reflects 30% along a, 18% along b and 17% along c, a contrast of 13 points.", "Between 0.5 and 5 eV, a small sphere of it in water absorbs with its most prominent peak at 1.02 eV, where its cross-section for each volume is 21 μm² per μm³ and ε is −3.2 + 2.2i for the polarisation that absorbs most. By 5 eV that cross-section has risen further, to 54. The sphere's plasmon needs ε₁ near −3.5 and a small ε₂.", "From 0.61 eV to 1.05 eV the crystal is hyperbolic: ε₁ is negative for one polarisation and positive for another, and in both larger in size than ε₂. The loss matters least at 0.88 eV, where ε is −10 + 10i along a, −9.7 + 3.6i along b and 4.7 + 0.39i along c. Its lower end is set by the negative ε₁, and just beyond it ε is −34 + 34i along b. Its upper end is set by the negative ε₁, and just beyond it ε is −1.8 + 2.1i along b."]}, "run_times": {"this_property": ["r²SCAN single point with independent-particle optics (8 atoms, 512 k-points, 97 bands, k·p interpolation between the k-points): 1.9 min on 4 vCPUs (AMD EPYC)."]}}